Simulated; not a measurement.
{"title": "GeH₂ leaving (*Ge)₂GeH₂, on Ge(100)-(2×1), with one H on each dimer atom (after 1 H₂)", "sort": "desorption of a product", "process": "chemical etching, by neutral molecules or atoms in a vacuum, with no ions, light or solvent", "equation": "(*Ge)₂GeH₂ → the surface without it + GeH₂(g)", "notation": "A star marks an atom that is bound to the rest of the solid, a dot a dangling bond, and (g) one molecule or atom in the gas.", "surface": "Ge(100)-(2×1), with one H on each dimer atom. The surface had already been through (*Ge)₂(*GeH)GeH + H₂(g) → (*Ge)₂GeH₂ + *GeH₂. Each earlier step gave the lowest such product that a search found, whatever its barrier.", "series": [{"series": "A surface atom desorbs with its end groups (the atom's end groups: H₂; the atom's bonds to the solid: 2; the earlier steps: 1 × H₂; what leaves with it: H₂)", "what_changes": "the surface and its site", "here": "Ge(100)-(2×1), with one H on each dimer atom; site 1; (*Ge)₂GeH₂"}], "method": {"slab": "The slab was cut from the bulk crystal, with 7 atomic layers and an H-capped back. The lowest 2 layers and their H are held. For this record DFT relaxed all but the 32 held atoms of the slab's 82 (Ge₅₆H₂₆), in a periodic cell of 11.31 by 11.31 Å at 90° (1.28 nm²) that is 25 Å high. The cell's sides and the held atoms' places were set beforehand, with our DFT code, another plane-wave PAW code.", "dft": "Plane-wave PAW DFT in VASP 6.6.1, with a cutoff of 500 eV, a 2×2 mesh of k-points shifted from Γ by 0.5 and 0.5 of a step, Gaussian smearing of 0.01 eV and a dipole correction. Each gas is one molecule in a box, at the same cutoff. The PAW datasets are VASP's Ge_GW, Ge_d and H_GW, whose projectors are applied in real space on slabs. Of an element's two, the one with the d shell as valence is for its atoms in the bonds that the search named, those that leave, those bound to N, O or F before the step, and a gas's. Structures were converged on r²SCAN+rVV10's own forces, to 0.03 eV/Å unless a doubt says otherwise, by our optimiser, in which a learned potential only chooses the next point. Each energy is then a single point from a fresh start, with its total moment held at a whole number. Where a closed shell on a slab had orbitals that polarise easily, or a narrow gap, a start with opposed moments was tried too, and a triplet if that won, if the gap was narrow or, in r²SCAN+rVV10, if one atom had filled and empty levels close together. A molecule with a small gap was tried at other total moments. Other methods began from r²SCAN+rVV10's moments, and on a slab kept an open shell's total. The lowest state is given, and that search can miss a lower one. The values in HSE06-D3(BJ), rev-vdW-DF2 and RPBE are such single points on r²SCAN+rVV10's structures, and not those methods' own minima or saddles. RPBE has no dispersion term, so can put a state that dispersion binds, as it does a large adsorbed molecule, far too high. Short launches in RPBE start each run, seed its spins, and print the charges of r²SCAN+rVV10's orbitals, which they then hold still. Their energies and forces, of which VASP can warn, aren't used. HSE06's exact exchange is on VASP's coarser grid (PRECFOCK = Fast), which by an estimate puts about 1% of such cases off by 0.02 to 0.05 eV, or over 10% of a small value.", "search": "Paths were searched with the potential PET-MAD (PET-MAD-S 1.6, learned from r²SCAN without spin), with D3(BJ) added. From 2 choices of reacting atoms it relaxed 80 poses with the bonds half made, tried to climb from 4 of them to saddles, and drove the bonds from 10 other starts, and found 8 paths, repeats included. The choices were of these sorts: directly; with its two neighbours drawn together. 2 of the lowest paths were then tried in DFT. The record gives the lowest, preferring those without side reactions. A lower path, or another reaction altogether, may exist. Beside those counts, a second search from 24 new starts, with another learned potential, offered DFT no further path. The lowest product was also sought by a second search, from new starts.", "clusters": "A value “on a cluster” is the slab's in HSE06-D3(BJ), plus the named method's less HSE06-D3(BJ)'s on H20Ge12, which is cut from each structure around the reacting atoms, with H on its 16 cut bonds. A gas is its own cluster. Those runs are PySCF's, all-electron and scalar-relativistic (X2C), with density fitting and no counterpoise correction. The functionals are in x2c-TZVPPall with added diffuse functions, and the VV10 and rVV10 terms are evaluated on densities that were converged without them. Whatever the cluster leaves out, such as most of a molecule's binding by dispersion, stays the hybrid's. As a test of the cut, the change from r²SCAN+rVV10 to HSE06-D3(BJ) in the reaction energy differs by 0.13 eV between cluster and slab, or 3% of that value. In six steps of deposition, ωB97M-V's values on a cluster lay a mean 0.07 eV (6%) from its values on the whole slab in our DFT code, mostly binding more, and 0.19 eV (25%) for one adsorption.", "zero_point_terms": "They are harmonic, from the vibrations of 13 atoms at and around the reacting bonds, with all the others held. DFT's are from central differences of 0.03 Å, which soften the turning of an X–H, so that a free H₂'s or HF's reads up to about 200i cm⁻¹. "}, "known_errors": ["Against seven measured activation energies of eliminations from silanes, halodisilanes and germanes in the gas, r²SCAN+rVV10 with zero-point terms was off by 0.18 eV on average (8%), and missed our mark on the changes between like reactions (0.28 eV off, or about 100% of their mean size). On those molecules ωB97M-V (7%) and CCSD(T) (5%) met our marks. Taking SiF₂, SiCl₂, GeCl₂ or GeBr₂ out of a whole dimer on a perfect (100) terrace needed about twice the energy that their measured desorption temperatures imply (2.1 eV or 93% more, for an assumed prefactor of 10¹⁴ per second), which missed our mark, so a real face probably loses them by another route. These checks, and any counts of repeated searches, are from calculations in our DFT code, another code. The quickest 26 of 28 steps that were searched afresh in both codes had the same sort of outcome, though in one a search found only a part of the path. Their r²SCAN+rVV10 barriers and other energies differed by a mean 0.018 eV (under 2%), and by at most 0.05 eV but for two reaction energies (0.13 and 0.28 eV), whose searches probably found different products. The other 2 weren't compared.", "In a random 44 steps with a whole barrier, a harder search from another seed moved that by a mean 0.04 eV (3%), and lowered no highest saddle by over 0.05 eV, but in two it found only a barrier 0.3 or 0.5 eV (5 or 48%) higher. Of eight with a partial or stray path, it lowered one by 1.05 eV (75% of those barriers' mean). Of 11 with no barrier, it gave a saddle in one. ", "Energies are electronic ones, extrapolated to no smearing, with no zero-point, thermal or entropy terms and no spin–orbit coupling. They hold for this slab and coverage, and the slab's size wasn't varied for this case.", "A surface that earlier steps prepared may not be in its lowest form. "], "doubts": ["Some of these results are doubtful; see the notes after them."], "reacting_bonds": {"mechanism_searched": "The reacting Ge atom and its H₂ are drawn away from every atom that holds them.", "site_and_mechanism": "with its two neighbours drawn together", "bonds_to_break": ["Ge49–Ge41", "Ge49–Ge42"], "pairs_that_the_search_drew_together": ["Ge41–Ge42"]}, "outcome": "No saddle was found. The atoms were dragged into the product's bonding, and fell out of it when they were let go. So as far as it was followed, the step needs only the rise to the products apart. The rest of the way to the gas wasn't calculated.", "values": [{"quantity": "rise with no saddle", "definition": "The energy of the products apart less that of the surface before the step. r²SCAN+rVV10 found no saddle on the way. The other methods didn't test for one.", "eV": {"r²SCAN+rVV10": 3.99, "HSE06-D3(BJ)": 4.15, "rev-vdW-DF2": 3.32, "RPBE": 2.68, "ωB97M-V on a cluster": 4.14}, "agreement": "The slab's 3 methods with dispersion span 0.83 eV, or 21% of r²SCAN+rVV10's value.", "zero_point_term_to_add_eV": {"r²SCAN+rVV10": -0.16}}, {"quantity": "reaction energy", "definition": "The energy of the products apart less that of the surface before the step. It's negative where the step releases energy. The surface after is the lowest of 2 relaxed forms.", "eV": {"r²SCAN+rVV10": 3.99, "HSE06-D3(BJ)": 4.15, "rev-vdW-DF2": 3.32, "RPBE": 2.68, "ωB97M-V on a cluster": 4.14}, "agreement": "The slab's 3 methods with dispersion agree on the sign, and span 0.83 eV, or 21% of r²SCAN+rVV10's value. RPBE, without dispersion, has the same sign as r²SCAN+rVV10.", "zero_point_term_to_add_eV": {"r²SCAN+rVV10": -0.16}}], "notes": ["A separate search over sites and conformers found no product of this equation alone that lies more than 0.05 eV below this path's."], "states": {"about": "All of these are r²SCAN+rVV10's, unless a key names another method. An atom's number is its place in the cell, and a bonded neighbour is any atom within about 1.3 times the sum of the covalent radii, which at a saddle can be a mere contact. Energies count from the surface before the step, with any arriving gas far away. Stiff vibrations are the harmonic ones above 1300 cm⁻¹, of the atoms around the reacting bonds alone. A slab's gap and edges are those of the whole thin slab at its k-points, surface states and underside included, so they aren't the material's own. Those points omit Γ, so they can overstate even the slab's gap, and serve only to compare states. Where a molecule has no bound empty level, its LUMO is a state of its box. The dipole is the whole cell's, and is positive where its positive end is on top. Bader's charges are left out where their basins were doubtful, and on a slab with covalent bonds between like atoms, where their signs can mislead. Hirshfeld's are on another scale, and are usually several times smaller. ", "in_order": [{"state": "the surface before the step", "is": "a minimum", "energy_eV": 0.0, "lengths_Å": {"Ge49–Ge41": 2.43, "Ge49–Ge42": 2.43, "Ge41–Ge42": 4.01}, "stiff_vibrations_per_cm": [2058, 2075, 2076, 2095], "bonded_neighbours_Å": {"Ge41": "Ge49 2.43, Ge36 2.45, Ge56 2.45, Ge33 2.47", "Ge42": "Ge49 2.43, Ge37 2.45, Ge50 2.45, Ge34 2.46", "Ge49": "H81 1.53, H73 1.54, Ge41 2.43, Ge42 2.43"}, "hirshfeld_charges_e": {"Ge41": 0.0, "Ge42": 0.0, "Ge49": 0.11}, "gap_eV": {"r²SCAN+rVV10": 1.48, "HSE06-D3(BJ)": 1.85}, "band_edges_from_the_vacuum_eV": {"r²SCAN+rVV10": {"highest_filled": -4.93, "lowest_empty": -3.45}, "HSE06-D3(BJ)": {"highest_filled": -5.12, "lowest_empty": -3.27}}, "dipole_e_Å": -0.02}, {"state": "the path's start", "is": "a minimum", "energy_eV": 0.0, "lengths_Å": {"Ge49–Ge41": 2.43, "Ge49–Ge42": 2.43, "Ge41–Ge42": 4.01}}, {"state": "the path's end", "is": "no minimum, but the point to which the atoms were dragged", "energy_eV": 3.65, "lengths_Å": {"Ge49–Ge41": 4.32, "Ge49–Ge42": 3.99, "Ge41–Ge42": 3.36}}, {"state": "the surface after the step", "is": "a minimum", "lengths_Å": {"Ge41–Ge42": 3.27}, "stiff_vibrations_per_cm": [2061, 2063], "bonded_neighbours_Å": {"Ge41": "Ge36 2.45, Ge33 2.49, Ge56 2.56", "Ge42": "Ge37 2.45, Ge34 2.49, Ge50 2.56"}, "hirshfeld_charges_e": {"Ge41": 0.01, "Ge42": 0.01}, "gap_eV": {"r²SCAN+rVV10": 0.47, "HSE06-D3(BJ)": 0.73}, "band_edges_from_the_vacuum_eV": {"r²SCAN+rVV10": {"highest_filled": -5.07, "lowest_empty": -4.61}, "HSE06-D3(BJ)": {"highest_filled": -5.23, "lowest_empty": -4.5}}, "dipole_e_Å": -0.08}, {"state": "the leaving gas", "is": "a molecule of GeH₂", "stiff_vibrations_per_cm": [1904, 1917], "bonded_neighbours_Å": {"Ge49": "H81 1.59, H73 1.59"}, "hirshfeld_charges_e": {"Ge49": 0.23}, "homo_lumo_gap_eV": {"r²SCAN+rVV10": 2.45, "HSE06-D3(BJ)": 3.16}}]}, "structures": {"about": "Positions in Å of the reacting groups and the atoms that hold them, with the vacuum along +z. The minima and saddles are r²SCAN+rVV10's. The slab is periodic in its plane, so two bonded atoms may be printed a cell apart.", "the path's start": "Ge33 2.80 5.64 12.69; Ge34 5.67 8.51 12.69; Ge36 5.70 2.87 12.53; Ge37 8.44 5.61 12.53; Ge41 4.28 4.19 14.02; Ge42 7.12 7.03 14.02; Ge49 5.57 5.74 15.39; Ge50 9.01 7.95 15.28; Ge56 3.36 2.30 15.28; H73 4.56 6.75 15.98; H81 6.26 5.05 16.57", "the surface after the step": "Ge33 2.85 5.68 12.73; Ge34 5.63 8.47 12.73; Ge36 5.72 2.91 12.50; Ge37 8.41 5.60 12.50; Ge41 4.57 4.44 14.03; Ge42 6.88 6.75 14.03; Ge50 8.85 7.81 15.26; Ge56 3.50 2.46 15.26"}, "notes_on_the_results": {"doubts": ["Another proposed path, which might be lower, came to nothing in DFT. The path has a hump, beyond which no minimum was found."]}, "run_times": ["search for the lowest product with the learned potential PET-MAD and D3(BJ), 2 runs (82 atoms): 64 to 141 s each on 16 vCPUs (AMD EPYC, Intel Xeon).", "relaxations with the learned potential PET-MAD and D3(BJ) (82 atoms): 147 s on 8 vCPUs (AMD EPYC).", "search for the step's paths with the learned potential PET-MAD and D3(BJ) (82 atoms): 713 s on 16 vCPUs (AMD EPYC).", "starts for a second search with the learned potential PET-MAD and D3(BJ) (82 atoms): 150 s on 8 vCPUs (AMD EPYC).", "searches for saddles and their ends with a learned potential, and not DFT (82 atoms): 17 s on one shared H100.", "first guesses at the step's saddles with the learned potential PET-MAD and D3(BJ) (82 atoms): 90 s on 16 vCPUs (Intel Xeon).", "relaxations with a learned potential, and not DFT (79 atoms): 5 s on one shared H100.", "checks of the proposed structures with the learned potential PET-MAD and D3(BJ) (82 atoms): 16 s on 8 vCPUs (AMD EPYC).", "single points of a molecule or a capped cluster in HSE06-D3(BJ), ωB97M-V, r²SCAN+rVV10, in a triple-zeta basis, in PySCF, 2 runs (29 to 32 atoms): 379 to 524 s each on 32 vCPUs (Intel Xeon).", "single points of a molecule or a capped cluster in HSE06-D3(BJ), ωB97M-V, r²SCAN+rVV10, in a triple-zeta basis, in PySCF (3 atoms): 9 s on 8 vCPUs (AMD EPYC)."]}